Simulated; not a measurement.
{"formula": "La2Ir4GeSb3", "space_group": "P-4m2", "property": "relaxed structure and formation energy", "method": {"name": "r²SCAN", "program": "our DFT code", "known_error": "On compounds other than oxides and halides in our tests, it missed measured formation enthalpies by 0.06 eV per atom and volumes by 1.6% on average. Its competing phases and elements may have used any of our builds. Put on one zero, their energies agreed within 0.13 meV per atom in nine of ten, but about one magnetic run in fifty ended in another state."}, "notes": ["A learned potential took the relaxation's first steps, and DFT finished it. No distortion of lower symmetry was looked for, except any that an order of spins or orbitals brings, so the crystal may be unstable against one.", "The values with spin–orbit coupling rest on a further run, with no atom moved. All the others leave it out. In our tests on six compounds, our DFT code and VASP differed by 0.01 eV per atom on average in the coupling's effect on the formation energy.", "The hull is built from a list of measured and predicted phases of these elements, in the same method. Most of those were relaxed by a learned potential and then loosely by DFT, which in a few left the potential's cell as it was.", "In our tests the cohesive energies of 22 transition metals missed by 0.4 eV per atom on average, and a compound carries its elements' errors in proportion.", "The states at the Fermi level are averaged over about 0.1 eV.", "A label such as Ir1 counts that element's sites, in the structure's order.", "Our list of phases has no other structure of this formula, so none was compared."], "values": {"formation_energy_eV_per_atom": -0.775, "energy_above_hull_meV_per_atom": 27, "cohesive_energy_eV_per_atom": 5.56, "band_gap_eV": 0.0, "states_at_fermi_level_per_eV_per_atom": 0.58, "unenhanced_sommerfeld_coefficient_mJ_per_K2_per_mol_of_atoms": 1.37, "density_g_per_cm3": 11.73, "volume_Å3_per_atom": 21.01, "magnetic_order": "none", "formation_energy_with_spin_orbit_eV_per_atom": -0.756, "band_gap_with_spin_orbit_eV": 0.0, "states_at_fermi_level_with_spin_orbit_per_eV_per_atom": 0.57, "dimensions_of_bonding": 3, "is_polar": false, "nearest_neighbours_Å": {"Ir–Ge": 2.56, "Ir–Sb": 2.56, "La–Ge": 3.39}, "neighbours": {"La": "2 Ge at 3.39 Å, 6 Sb (2 at 3.39 and 4 at 3.40 Å) and 8 Ir (4 at 3.40 and 4 at 3.54 Å)", "Ir1 and Ir2": "4 Sb at 2.66 Å, 4 Ir at 3.14 Å and 4 La at 3.54 Å", "Ir3": "2 Ge at 2.56 Å, 3 Sb (2 at 2.56 and 1 at 2.58 Å) and 4 La at 3.40 Å", "Ge": "4 Ir at 2.56 Å, 4 Sb at 3.14 Å and 4 La at 3.39 Å", "Sb1": "4 Ir at 2.56 Å, 4 Ge at 3.14 Å and 4 La at 3.39 Å", "Sb2": "5 Ir (1 at 2.58 and 4 at 2.66 Å) and 4 La at 3.40 Å"}, "lowest_mixture_of_other_formulas": [{"formula": "La2Ir3Sb4", "space_group": "Pnma", "share_of_atoms": 0.675, "formation_energy_eV_per_atom": -0.86, "structure_is_from": "the Materials Project"}, {"formula": "La5Ir19Ge12", "space_group": "P-62m", "share_of_atoms": 0.257, "formation_energy_eV_per_atom": -0.664, "structure_is_by_analogy": true}, {"formula": "LaIr2Ge", "space_group": "I4_1/amd", "share_of_atoms": 0.057, "formation_energy_eV_per_atom": -0.871, "structure_is_by_analogy": true}, {"formula": "Ir", "share_of_atoms": 0.011}], "energy_above_that_mixture_meV_per_atom": 27}, "structure": {"cell": {"a": 4.446, "c": 10.63}, "sites": [["La", "2g", 0, 0.5, 0.2586], ["Ir", "1a", 0, 0, 0], ["Ir", "1b", 0.5, 0.5, 0], ["Ir", "2g", 0, 0.5, 0.6191], ["Ge", "1c", 0.5, 0.5, 0.5], ["Sb", "1d", 0, 0, 0.5], ["Sb", "2g", 0, 0.5, 0.8621]], "relaxed_in": "r²SCAN", "before_relaxation": {"source": "a calculated one from the Alexandria database", "space_group": "P-4m2", "cell": {"a": 4.464, "c": 10.724}, "sites": [["La", "2g", 0, 0.5, 0.2564], ["Ir", "1a", 0, 0, 0], ["Ir", "1b", 0.5, 0.5, 0], ["Ir", "2g", 0, 0.5, 0.6204], ["Ge", "1c", 0.5, 0.5, 0.5], ["Sb", "1d", 0, 0, 0.5], ["Sb", "2g", 0, 0.5, 0.8621]]}}, "notes_on_the_results": {"notes": ["The formation energy is relative to double hcp La, fcc Ir, diamond Ge and rhombohedral Sb.", "No lower state came from starting with parallel or opposed spins."]}, "run_times": {"relaxation_and_ground_state": ["The learned potential PET-MAD, first guess at the structure, which DFT may not use (10 atoms): 12 s on 4 vCPUs (AMD EPYC).", "Our DFT code, r²SCAN single point, 8 runs: from 11 s (10 atoms, 144 k-points, light settings) to 60 s (20 atoms, 72 k-points, spin-polarised, light settings) on 4 vCPUs (AMD EPYC), summing to 3.4 min.", "Our DFT code, r²SCAN single point, 2 runs (20 atoms, 72 k-points, spin-polarised, light settings): 29 to 35 s each on 16 vCPUs (AMD EPYC).", "Our DFT code, r²SCAN relaxation (10 atoms, 196 k-points, 6 steps): 14 s on 16 vCPUs (AMD EPYC).", "Our DFT code, r²SCAN single point with band energies (10 atoms, 256 k-points, bands at 121 k-points): 12 s on 16 vCPUs (AMD EPYC).", "Our DFT code, r²SCAN single point with density of states (10 atoms, 147 k-points, 1,176-point k-mesh for the density of states): 13 s on 16 vCPUs (AMD EPYC).", "Our DFT code, r²SCAN+SOC single point with density of states (10 atoms, 147 k-points, 1,176-point k-mesh for the density of states): 42 s on 16 vCPUs (AMD EPYC).", "Together these used 53 vCPU-minutes."]}}